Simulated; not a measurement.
{"formula": "MgGa2GeN4", "space_group": "I-42m", "property": "surface energy and band edges", "of": {"face": "(1 1 0)", "terminations": ["N, with 2 Ga at 0.12 Å beneath it as cut", "MgGeN2, with N at 1.50 Å beneath it as cut"]}, "method": {"name": "r²SCAN on a slab, with HSE06 for the band edges that are marked so", "program": "dft", "known_error": "In our tests on ten faces, ionisation energies were on average 0.4 eV off in HSE06 and 0.8 in r²SCAN, and up to 1.1 and 1.7 too low (MgO), and seven faces' affinities 0.3 and 0.4 eV off on average, and up to 0.9 and 1.2; the surface energy is untested."}, "notes": ["The band edges are the crystal's own, and leave out the face's states in the gap, which either side may hold.", "The cut breaks 7.0 Ga–N (1.96 Å), 3.5 Ge–N (1.87 Å) and 3.5 Mg–N (2.06 Å) bonds per nm², for the two new faces together.", "The slab's two sides differ, so its energy and stress are their means, and any pair of numbers is in the order of the terminations.", "The slab is bare and stoichiometric. A learned potential (PET-OMat) chose its cut and starting positions, from which r²SCAN relaxed it, with its middle held. A reconstruction may have been missed.", "The remaining notes are on the crystal's structure and ground state.", "The gap in r²SCAN is typically 20 to 30% too narrow, by our tests."], "structure": {"cell": {"a": 4.574, "c": 8.815}, "sites": [["Mg", "2a", 0, 0, 0], ["Ga", "4d", 0, 0.5, 0.25], ["Ge", "2b", 0, 0, 0.5], ["N", "8i", 0.2319, 0.2319, 0.3742]], "relaxed_in": "r²SCAN", "starting_structure": "a calculated one from the Alexandria database", "slab": {"atoms": 48, "thickness_A": 19.4, "surface_cell": {"a": 5.47, "b": 5.47, "gamma": 107.5}}}, "values": {"mean_surface_energy_J_per_m2": 1.98, "ionisation_energy_eV": [6.49, 5.55], "electron_affinity_eV": [3.87, 2.93], "ionisation_energy_hse06_eV": [6.93, 6.03], "electron_affinity_hse06_eV": [3.5, 2.6], "filled_surface_states_above_valence_top_eV": 0.35, "empty_surface_states_below_conduction_bottom_eV": 0.17, "mean_tensile_surface_stress_averaged_over_directions_N_per_m": -0.3, "outer_atoms_move_out_from_slab_middle_A": [{"N": 0.06}, {"Mg": -0.03, "Ge": -0.25, "N": -0.01}]}, "ground_state": {"method": "r²SCAN", "program": "dft", "energy_above_hull_meV_per_atom": 24, "magnetic_order": "none"}, "run_times": {"this_property": ["The learned potential PET-OMat, first guess at the structure, which DFT may not use (8 atoms): 7 s on 4 vCPUs (Intel Xeon).", "The learned potential PET-OMat, screening and relaxations of candidate slabs, 3 runs (at most 128 atoms): from 48 s (1 face) to 9.0 min (13 faces) on 16 vCPUs (AMD EPYC), summing to 11 min.", "r²SCAN single point, 4 runs: from 8 s (8 atoms, 128 k-points) to 89 s (48 atoms, 16 k-points, cell with vacuum) on 4 vCPUs (Intel Xeon), summing to 3.2 min.", "r²SCAN relaxation in a fixed cell, 2 runs (9 k-points, cell with vacuum): 33 s (48 atoms, 4 steps) and 67 s (32 atoms, 5 steps) on 4 vCPUs.", "r²SCAN single point with band energies, 2 runs: 6 s (8 atoms, 5×5×5 k-mesh, bands at 1 k-point) and 2.5 min (48 atoms, 16 k-points, bands at 24 k-points, cell with vacuum) on 4 vCPUs (Intel Xeon).", "r²SCAN single point with band energies, 2 runs (cell with vacuum): 42 s (40 atoms, 25 k-points, bands at 28 k-points) and 90 s (80 atoms, 15 k-points, bands at 18 k-points) on 16 vCPUs (Intel Xeon).", "HSE06 single point with band energies (8 atoms, 5×5×5 k-mesh, bands at 1 k-point): 14 s on 16 vCPUs (AMD EPYC).", "r²SCAN single point, 11 runs: from 6 s (8 atoms, 120 k-points) to 2.4 min (8 atoms, 1,920 k-points) on 4 vCPUs, summing to 7.3 min.", "r²SCAN single point, 5 runs (cell with vacuum): from 28 s (48 atoms, 15 k-points) to 3.4 min (40 atoms, 120 k-points) on 16 vCPUs (Intel Xeon), summing to 6.9 min.", "HSE06 single point, 3 runs (cell with vacuum): from 15 s (24 atoms, 9 k-points) to 1.9 min (48 atoms, 6 k-points) on 16 vCPUs (Intel Xeon), summing to 3.7 min.", "r²SCAN relaxation in a fixed cell, 4 runs (cell with vacuum): from 17 s (24 atoms, 16 k-points, 4 steps) to 55 s (80 atoms, 8 k-points, 5 steps) on 16 vCPUs (Intel Xeon), summing to 2.2 min.", "r²SCAN single point with band energies (8 atoms, 75 k-points, bands at 1 k-point): 4 s on 4 vCPUs (Intel Xeon 6975P-C).", "Together these used 8.0 vCPU-hours.", "These runs were for 5 cuts of its faces together."]}}